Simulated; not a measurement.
{"material": "amorphous Sm₀.₆Lu₀.₄O₁.₀₉N₀.₂₇ on 4H-SiC", "family": "amorphous insulators on GaN and silicon carbide", "design": {"channel": "4H-SiC", "host": "Sm", "guest": "Lu", "share": 0.4, "nitrogen": 0.2}, "what": "one periodic stack of amorphous Sm₀.₆Lu₀.₄O₁.₀₉N₀.₂₇ and 4H-SiC(0001), with two interfaces", "formula": "Lu16Sm24C120H24N14O51Si120", "method": "Quenched from the melt with the learned potential PET-MAD, and partly relaxed in r²SCAN (our DFT code) with the channel's inner planes held. The barriers use this stack's line-up, HSE06 edges for the channel, and dielectric-dependent PBE0 edges for the vibrating glass. The channel is two mirrored halves, whose backs are capped with hydrogen and face each other across a gap.", "check_against_measurements": {"summary": "Barriers for holes were compared with 18 photoemission values from three groups, mostly of simple oxides on GaN. A change of insulator within one group's values was 0.63 eV off, against 1.03 eV for predicting no change, but among the metal oxides alone it was hardly better than predicting no change. Barriers for electrons failed the same check (1.6 eV off, no better than no change), and oxynitrides, the interface's own dipole and the other properties are unchecked.", "properties": {"barrier for holes": {"bar": "missed, with an error in a change of 0.63 eV, where 0.5 was allowed and predicting no change gives 1.03", "least_change_taken_as_resolved": "0.65 eV"}}, "failed": {"barrier for electrons": "an error in a change of 1.63 eV, against a bar of 0.50 and 1.60 for predicting no change"}}, "known_limit": "Against 12 measured cases on GaN and SiC, ten of this method's conduction edges were within about 0.8 eV, as often high as low. MgO's was about 3 eV too low, and that of an oxide of Al and Ti 1.5 eV too high. So a change in the barrier for electrons between insulators was no better than predicting none. Where our DFT code holds a lanthanide's 4f shell in the core, it uses pslibrary's PAW files with an added f projector. That projector was set by agreement with VASP, so a repeat in VASP isn't wholly independent.", "caveats": ["The learned potential treated Sm as Y. DFT has Sm with its 4f shell in the core, so the edges leave out any 4f levels.", "By our own rule, a cell is partly crystallised if its cations' strongest Bragg peak is over half a perfect crystal's. Glassy ones have 0.15 to 0.4 of it, and some lie between.", "The hybrid's gaps of these glasses can miss those of real films by about 2 eV either way. Silica's is 9.9 eV against a measured 8.9 (Afanas'ev and Stesmans, 2000), and MgO's barriers on GaN are 2.3 eV for holes and 0.1 for electrons, against a measured 1.2 and 2.8 (Supardan and colleagues, 2019)."], "quench_ps": 13.8, "partly_crystallised": false, "strongest_bragg_peak_of_the_cations": 0.483, "barriers_ev": {"electrons": -1.004, "holes": 1.521}, "r2scan_gap_at_one_k_point_ev": 1.393, "largest_force_left_ev_angstrom": 0.339, "structure_from_learned_potential": {"lattice_angstrom": [[9.228, 5.328, 0.0], [-9.228, 5.328, 0.0], [0.0, 0.0, 47.108]], "sites_fractional": [["Si", 0.9998, 0.5034, 0.584], ["Si", 0.1636, 0.835, 0.5829], ["Si", 0.0018, 0.0013, 0.5807], ["Si", 0.1598, 0.3274, 0.5817], ["Si", 0.3331, 0.6689, 0.5827], ["Si", 0.3364, 0.1732, 0.5843], ["Si", 0.4983, 0.508, 0.5806], ["Si", 0.6738, 0.8454, 0.581], ["Si", 0.4959, 0.0016, 0.5809], ["Si", 0.665, 0.3384, 0.5824], ["Si", 0.8252, 0.6683, 0.581], ["Si", 0.8284, 0.1714, 0.5814], ["C", 0.1662, 0.6693, 0.5691], ["C", 0.3303, 0.0031, 0.569], ["C", 0.1684, 0.1675, 0.5685], ["C", 0.3269, 0.4985, 0.5688], ["C", 0.5008, 0.8365, 0.5685], ["C", 0.5001, 0.3394, 0.5689], ["C", 0.6639, 0.6733, 0.5674], ["C", 0.8381, 0.0093, 0.5679], ["C", 0.6629, 0.17, 0.5685], ["C", 0.8324, 0.5024, 0.5691], ["C", 0.9969, 0.8331, 0.5683], ["C", 0.9971, 0.3356, 0.569], ["Si", 0.1664, 0.667, 0.529], ["Si", 0.3324, 0.0005, 0.5288], ["Si", 0.1674, 0.1669, 0.5285], ["Si", 0.3317, 0.4994, 0.5285], ["Si", 0.4997, 0.8335, 0.5284], ["Si", 0.4999, 0.3341, 0.5287], ["Si", 0.6662, 0.6678, 0.5279], ["Si", 0.8343, 0.0018, 0.528], ["Si", 0.666, 0.1675, 0.5283], ["Si", 0.8334, 0.5003, 0.5288], ["Si", 0.9997, 0.833, 0.5283], ["Si", 0.9996, 0.334, 0.5286], ["C", 0.1667, 0.5, 0.515], ["C", 0.3333, 0.8333, 0.515], ["C", 0.1667, 1.0, 0.515], ["C", 0.3333, 0.3333, 0.515], ["C", 0.5, 0.6667, 0.515], ["C", 0.5, 0.1667, 0.515], ["C", 0.6667, 0.5, 0.515], ["C", 0.8333, 0.8333, 0.515], ["C", 0.6667, 1.0, 0.515], ["C", 0.8333, 0.3333, 0.515], ["C", 0.0, 0.6667, 0.515], ["C", 0.0, 0.1667, 0.515], ["Si", 0.1667, 0.5, 0.4748], ["Si", 0.3333, 0.8333, 0.4748], ["Si", 0.1667, 1.0, 0.4748], ["Si", 0.3333, 0.3333, 0.4748], ["Si", 0.5, 0.6667, 0.4748], ["Si", 0.5, 0.1667, 0.4748], ["Si", 0.6667, 0.5, 0.4748], ["Si", 0.8333, 0.8333, 0.4748], ["Si", 0.6667, 1.0, 0.4748], ["Si", 0.8333, 0.3333, 0.4748], ["Si", 0.0, 0.6667, 0.4748], ["Si", 0.0, 0.1667, 0.4748], ["C", 0.1667, 0.6667, 0.4614], ["C", 0.3333, 0.0, 0.4614], ["C", 0.1667, 0.1667, 0.4614], ["C", 0.3333, 0.5, 0.4614], ["C", 0.5, 0.8333, 0.4614], ["C", 0.5, 0.3333, 0.4614], ["C", 0.6667, 0.6667, 0.4614], ["C", 0.8333, 0.0, 0.4614], ["C", 0.6667, 0.1667, 0.4614], ["C", 0.8333, 0.5, 0.4614], ["C", 0.0, 0.8333, 0.4614], ["C", 0.0, 0.3333, 0.4614], ["Si", 0.1667, 0.6667, 0.4214], ["Si", 0.3333, 0.0, 0.4214], ["Si", 0.1667, 0.1667, 0.4214], ["Si", 0.3333, 0.5, 0.4214], ["Si", 0.5, 0.8333, 0.4214], ["Si", 0.5, 0.3333, 0.4214], ["Si", 0.6667, 0.6667, 0.4214], ["Si", 0.8333, 0.0, 0.4214], ["Si", 0.6667, 0.1667, 0.4214], ["Si", 0.8333, 0.5, 0.4214], ["Si", 0.0, 0.8333, 0.4214], ["Si", 0.0, 0.3333, 0.4214], ["C", 1.0, 0.5, 0.4081], ["C", 0.1667, 0.8333, 0.4081], ["C", 0.0, 0.0, 0.4081], ["C", 0.1667, 0.3333, 0.4081], ["C", 0.3333, 0.6667, 0.4081], ["C", 0.3333, 0.1667, 0.4081], ["C", 0.5, 0.5, 0.4081], ["C", 0.6667, 0.8333, 0.4081], ["C", 0.5, 1.0, 0.4081], ["C", 0.6667, 0.3333, 0.4081], ["C", 0.8333, 0.6667, 0.4081], ["C", 0.8333, 0.1667, 0.4081], ["Si", 1.0, 0.5, 0.3679], ["Si", 0.1667, 0.8333, 0.3679], ["Si", 0.0, 0.0, 0.3679], ["Si", 0.1667, 0.3333, 0.3679], ["Si", 0.3333, 0.6667, 0.3679], ["Si", 0.3333, 0.1667, 0.3679], ["Si", 0.5, 0.5, 0.3679], ["Si", 0.6667, 0.8333, 0.3679], ["Si", 0.5, 1.0, 0.3679], ["Si", 0.6667, 0.3333, 0.3679], ["Si", 0.8333, 0.6667, 0.3679], ["Si", 0.8333, 0.1667, 0.3679], ["C", 0.1667, 0.6667, 0.3545], ["C", 0.3333, 0.0, 0.3545], ["C", 0.1667, 0.1667, 0.3545], ["C", 0.3333, 0.5, 0.3545], ["C", 0.5, 0.8333, 0.3545], ["C", 0.5, 0.3333, 0.3545], ["C", 0.6667, 0.6667, 0.3545], ["C", 0.8333, 0.0, 0.3545], ["C", 0.6667, 0.1667, 0.3545], ["C", 0.8333, 0.5, 0.3545], ["C", 0.0, 0.8333, 0.3545], ["C", 0.0, 0.3333, 0.3545], ["H", 0.1667, 0.6667, 0.3318], ["H", 0.3333, 0.0, 0.3318], ["H", 0.1667, 0.1667, 0.3318], ["H", 0.3333, 0.5, 0.3318], ["H", 0.5, 0.8333, 0.3318], ["H", 0.5, 0.3333, 0.3318], ["H", 0.6667, 0.6667, 0.3318], ["H", 0.8333, 0.0, 0.3318], ["H", 0.6667, 0.1667, 0.3318], ["H", 0.8333, 0.5, 0.3318], ["H", 0.0, 0.8333, 0.3318], ["H", 0.0, 0.3333, 0.3318], ["Si", 0.0028, 0.5028, 0.997], ["Si", 0.1595, 0.8275, 0.9981], ["Si", 0.0036, 0.9998, 0.9999], ["Si", 0.1711, 0.3323, 0.9998], ["Si", 0.3381, 0.6631, 0.0015], ["Si", 0.3365, 0.1678, 0.9999], ["Si", 0.5016, 0.4977, 0.0007], ["Si", 0.6688, 0.8419, 0.9972], ["Si", 0.4881, 0.9904, 0.0002], ["Si", 0.6683, 0.3289, 0.9986], ["Si", 0.8262, 0.668, 0.0005], ["Si", 0.8358, 0.166, 0.001], ["C", 0.1689, 0.6658, 0.0125], ["C", 0.3267, 0.9972, 0.0131], ["C", 0.1693, 0.1656, 0.0133], ["C", 0.3352, 0.4964, 0.0143], ["C", 0.5011, 0.8332, 0.0137], ["C", 0.5037, 0.3318, 0.0131], ["C", 0.6624, 0.6702, 0.0133], ["C", 0.8368, 0.0004, 0.0131], ["C", 0.6635, 0.1612, 0.0125], ["C", 0.8329, 0.4994, 0.0117], ["C", 0.9971, 0.831, 0.0134], ["C", 0.0023, 0.3353, 0.0126], ["Si", 0.1666, 0.6664, 0.0528], ["Si", 0.3317, 0.9992, 0.0532], ["Si", 0.1671, 0.1663, 0.0534], ["Si", 0.3336, 0.4993, 0.0538], ["Si", 0.5007, 0.8335, 0.0534], ["Si", 0.501, 0.333, 0.0534], ["Si", 0.6657, 0.6679, 0.0532], ["Si", 0.8338, 0.9995, 0.0532], ["Si", 0.6659, 0.1658, 0.0531], ["Si", 0.8334, 0.4997, 0.0526], ["Si", 0.9997, 0.833, 0.0533], ["Si", 0.0007, 0.3343, 0.0529], ["C", 0.1667, 0.5, 0.0667], ["C", 0.3333, 0.8333, 0.0667], ["C", 0.1667, 1.0, 0.0667], ["C", 0.3333, 0.3333, 0.0667], ["C", 0.5, 0.6667, 0.0667], ["C", 0.5, 0.1667, 0.0667], ["C", 0.6667, 0.5, 0.0667], ["C", 0.8333, 0.8333, 0.0667], ["C", 0.6667, 1.0, 0.0667], ["C", 0.8333, 0.3333, 0.0667], ["C", 0.0, 0.6667, 0.0667], ["C", 0.0, 0.1667, 0.0667], ["Si", 0.1667, 0.5, 0.1069], ["Si", 0.3333, 0.8333, 0.1069], ["Si", 0.1667, 1.0, 0.1069], ["Si", 0.3333, 0.3333, 0.1069], ["Si", 0.5, 0.6667, 0.1069], ["Si", 0.5, 0.1667, 0.1069], ["Si", 0.6667, 0.5, 0.1069], ["Si", 0.8333, 0.8333, 0.1069], ["Si", 0.6667, 1.0, 0.1069], ["Si", 0.8333, 0.3333, 0.1069], ["Si", 0.0, 0.6667, 0.1069], ["Si", 0.0, 0.1667, 0.1069], ["C", 0.1667, 0.6667, 0.1203], ["C", 0.3333, 0.0, 0.1203], ["C", 0.1667, 0.1667, 0.1203], ["C", 0.3333, 0.5, 0.1203], ["C", 0.5, 0.8333, 0.1203], ["C", 0.5, 0.3333, 0.1203], ["C", 0.6667, 0.6667, 0.1203], ["C", 0.8333, 0.0, 0.1203], ["C", 0.6667, 0.1667, 0.1203], ["C", 0.8333, 0.5, 0.1203], ["C", 0.0, 0.8333, 0.1203], ["C", 0.0, 0.3333, 0.1203], ["Si", 0.1667, 0.6667, 0.1604], ["Si", 0.3333, 0.0, 0.1604], ["Si", 0.1667, 0.1667, 0.1604], ["Si", 0.3333, 0.5, 0.1604], ["Si", 0.5, 0.8333, 0.1604], ["Si", 0.5, 0.3333, 0.1604], ["Si", 0.6667, 0.6667, 0.1604], ["Si", 0.8333, 0.0, 0.1604], ["Si", 0.6667, 0.1667, 0.1604], ["Si", 0.8333, 0.5, 0.1604], ["Si", 0.0, 0.8333, 0.1604], ["Si", 0.0, 0.3333, 0.1604], ["C", 1.0, 0.5, 0.1736], ["C", 0.1667, 0.8333, 0.1736], ["C", 0.0, 0.0, 0.1736], ["C", 0.1667, 0.3333, 0.1736], ["C", 0.3333, 0.6667, 0.1736], ["C", 0.3333, 0.1667, 0.1736], ["C", 0.5, 0.5, 0.1736], ["C", 0.6667, 0.8333, 0.1736], ["C", 0.5, 1.0, 0.1736], ["C", 0.6667, 0.3333, 0.1736], ["C", 0.8333, 0.6667, 0.1736], ["C", 0.8333, 0.1667, 0.1736], ["Si", 1.0, 0.5, 0.2138], ["Si", 0.1667, 0.8333, 0.2138], ["Si", 0.0, 0.0, 0.2138], ["Si", 0.1667, 0.3333, 0.2138], ["Si", 0.3333, 0.6667, 0.2138], ["Si", 0.3333, 0.1667, 0.2138], ["Si", 0.5, 0.5, 0.2138], ["Si", 0.6667, 0.8333, 0.2138], ["Si", 0.5, 1.0, 0.2138], ["Si", 0.6667, 0.3333, 0.2138], ["Si", 0.8333, 0.6667, 0.2138], ["Si", 0.8333, 0.1667, 0.2138], ["C", 0.1667, 0.6667, 0.2272], ["C", 0.3333, 0.0, 0.2272], ["C", 0.1667, 0.1667, 0.2272], ["C", 0.3333, 0.5, 0.2272], ["C", 0.5, 0.8333, 0.2272], ["C", 0.5, 0.3333, 0.2272], ["C", 0.6667, 0.6667, 0.2272], ["C", 0.8333, 0.0, 0.2272], ["C", 0.6667, 0.1667, 0.2272], ["C", 0.8333, 0.5, 0.2272], ["C", 0.0, 0.8333, 0.2272], ["C", 0.0, 0.3333, 0.2272], ["H", 0.1667, 0.6667, 0.2499], ["H", 0.3333, 0.0, 0.2499], ["H", 0.1667, 0.1667, 0.2499], ["H", 0.3333, 0.5, 0.2499], ["H", 0.5, 0.8333, 0.2499], ["H", 0.5, 0.3333, 0.2499], ["H", 0.6667, 0.6667, 0.2499], ["H", 0.8333, 0.0, 0.2499], ["H", 0.6667, 0.1667, 0.2499], ["H", 0.8333, 0.5, 0.2499], ["H", 0.0, 0.8333, 0.2499], ["H", 0.0, 0.3333, 0.2499], ["O", 0.0092, 0.0025, 0.6159], ["O", 0.9238, 0.3389, 0.8531], ["N", 0.0094, 0.5106, 0.9604], ["Sm", 0.5042, 0.3761, 0.6443], ["O", 0.0966, 0.0899, 0.7425], ["O", 0.2186, 0.6548, 0.8498], ["Lu", 0.1066, 0.2291, 0.707], ["O", 0.5837, 0.011, 0.855], ["O", 0.5675, 0.3436, 0.8531], ["Sm", 0.02, 0.3315, 0.9405], ["Sm", 0.3275, 0.1926, 0.8473], ["Sm", 0.1207, 0.4523, 0.8232], ["O", 0.0128, 0.311, 0.6753], ["O", 0.357, 0.6549, 0.967], ["Sm", 0.3655, 0.8896, 0.8753], ["O", 0.5756, 0.5924, 0.6751], ["O", 0.7065, 0.8683, 0.7911], ["O", 0.8372, 0.1653, 0.9661], ["O", 0.5639, 0.6478, 0.8475], ["Lu", 0.5881, 0.6766, 0.7633], ["O", 0.0448, 0.0442, 0.6786], ["O", 0.7023, 0.8725, 0.6153], ["O", 0.7903, 0.4516, 0.8996], ["O", 0.8263, 0.7632, 0.9059], ["N", 0.3553, 0.0554, 0.7326], ["Sm", 0.1942, 0.0054, 0.938], ["Sm", 0.0373, 0.5326, 0.7045], ["O", 0.9032, 0.9964, 0.8535], ["Lu", 0.1124, 0.7664, 0.8218], ["O", 0.5033, 0.4979, 0.9052], ["O", 0.3621, 0.238, 0.802], ["N", 0.0714, 0.5732, 0.7904], ["O", 0.5937, 0.2936, 0.6789], ["O", 0.5035, 0.5291, 0.6154], ["Sm", 0.9162, 0.9383, 0.7706], ["N", 0.9259, 0.6731, 0.8499], ["Lu", 0.2419, 0.6117, 0.7604], ["Sm", 0.5257, 0.6652, 0.9393], ["Lu", 0.257, 0.0698, 0.772], ["Lu", 0.0146, 0.2105, 0.8756], ["N", 0.2278, 0.9561, 0.8508], ["N", 0.1402, 0.8164, 0.962], ["N", 0.0033, 0.505, 0.6206], ["O", 0.1733, 0.4468, 0.7272], ["O", 0.3486, 0.1782, 0.9641], ["O", 0.9581, 0.6818, 0.6839], ["Sm", 0.6418, 0.0921, 0.9406], ["Sm", 0.9134, 0.6304, 0.9366], ["O", 0.8503, 0.5, 0.7307], ["O", 0.3187, 0.3183, 0.6905], ["Lu", 0.479, 0.4688, 0.8138], ["O", 0.4197, 0.7527, 0.9064], ["O", 0.5049, 0.4873, 0.9657], ["O", 0.835, 0.138, 0.9089], ["Lu", 0.4627, 0.2697, 0.7141], ["Sm", 0.8866, 0.6029, 0.7728], ["Lu", 0.1797, 0.0202, 0.6441], ["Sm", 0.685, 0.886, 0.8373], ["O", 0.3781, 0.56, 0.7875], ["O", 0.6574, 0.3348, 0.6178], ["O", 0.4935, 0.0016, 0.6161], ["Sm", 0.3425, 0.5403, 0.8792], ["N", 0.1565, 0.8367, 0.6197], ["Sm", 0.2273, 0.6914, 0.9377], ["O", 0.8039, 0.6738, 0.9664], ["Sm", 0.5499, 0.7221, 0.6421], ["O", 0.4609, 0.9725, 0.9658], ["O", 0.2782, 0.6397, 0.6771], ["N", 0.2304, 0.3447, 0.8489], ["N", 0.6751, 0.865, 0.9606], ["O", 0.1354, 0.3028, 0.6171], ["Sm", 0.1109, 0.9016, 0.7125], ["O", 0.4516, 0.7288, 0.7339], ["N", 0.0591, 0.8601, 0.7831], ["O", 0.8054, 0.6645, 0.6153], ["Lu", 0.9619, 0.6613, 0.6385], ["N", 0.1325, 0.4636, 0.9022], ["Sm", 0.7006, 0.5731, 0.8731], ["Lu", 0.1639, 0.4819, 0.6412], ["O", 0.5321, 0.4909, 0.7305], ["O", 0.1246, 0.7729, 0.9035], ["Lu", 0.6814, 0.2387, 0.8714], ["Lu", 0.3932, 0.5475, 0.7043], ["Sm", 0.8625, 0.9589, 0.9311], ["O", 0.0179, 0.0052, 0.9646], ["O", 0.1812, 0.3303, 0.9657], ["Lu", 0.0102, 0.5482, 0.8775], ["O", 0.1774, 0.7295, 0.7279], ["N", 0.3429, 0.669, 0.619], ["O", 0.0828, 0.0707, 0.9039], ["O", 0.5102, 0.1383, 0.9061], ["Lu", 0.0121, 0.8814, 0.8735], ["Sm", 0.4014, 0.8877, 0.7101], ["Sm", 0.6401, 0.1589, 0.646], ["O", 0.8119, 0.1702, 0.6171], ["Lu", 0.3324, 0.8352, 0.6434], ["O", 0.2604, 0.931, 0.6775], ["Sm", 0.7455, 0.6006, 0.7063], ["Sm", 0.9491, 0.1233, 0.6427], ["N", 0.3444, 0.1866, 0.6207], ["Sm", 0.5163, 0.3385, 0.9348], ["O", 0.5406, 0.9383, 0.6698], ["O", 0.8137, 0.7665, 0.7391], ["O", 0.6634, 0.3124, 0.9629], ["O", 0.6662, 0.5603, 0.7881]]}, "structure_after_r2scan": {"lattice_angstrom": [[9.228, 5.328, 0.0], [-9.228, 5.328, 0.0], [0.0, 0.0, 47.108]], "sites_fractional": [["Si", 0.9986, 0.4998, 0.5837], ["Si", 0.164, 0.8334, 0.5825], ["Si", 0.0034, 0.0007, 0.5801], ["Si", 0.1643, 0.3276, 0.5813], ["Si", 0.3314, 0.6655, 0.5825], ["Si", 0.3346, 0.1676, 0.5834], ["Si", 0.4984, 0.5059, 0.5802], ["Si", 0.6736, 0.8421, 0.5812], ["Si", 0.4997, 0.0019, 0.5807], ["Si", 0.6654, 0.3365, 0.582], ["Si", 0.8263, 0.667, 0.5813], ["Si", 0.8328, 0.1713, 0.5808], ["C", 0.1652, 0.6671, 0.569], ["C", 0.3324, 0.0004, 0.5687], ["C", 0.1689, 0.1658, 0.5679], ["C", 0.3292, 0.4985, 0.5682], ["C", 0.5015, 0.8348, 0.569], ["C", 0.4998, 0.3368, 0.569], ["C", 0.6651, 0.6716, 0.5676], ["C", 0.8378, 0.0062, 0.5681], ["C", 0.6656, 0.1695, 0.5683], ["C", 0.8324, 0.5013, 0.5691], ["C", 0.9972, 0.8318, 0.5682], ["C", 0.0001, 0.3349, 0.5686], ["Si", 0.1662, 0.6665, 0.5289], ["Si", 0.3327, 0.9998, 0.5286], ["Si", 0.1675, 0.1666, 0.5281], ["Si", 0.332, 0.4995, 0.5283], ["Si", 0.4999, 0.833, 0.5285], ["Si", 0.4997, 0.3335, 0.5286], ["Si", 0.6665, 0.6677, 0.5279], ["Si", 0.8342, 0.0012, 0.528], ["Si", 0.6664, 0.1674, 0.5282], ["Si", 0.8334, 0.5001, 0.5287], ["Si", 0.9998, 0.8327, 0.5282], ["Si", 0.0002, 0.334, 0.5284], ["C", 0.1667, 0.5, 0.515], ["C", 0.3333, 0.8333, 0.515], ["C", 0.1667, 1.0, 0.515], ["C", 0.3333, 0.3333, 0.515], ["C", 0.5, 0.6667, 0.515], ["C", 0.5, 0.1667, 0.515], ["C", 0.6667, 0.5, 0.515], ["C", 0.8333, 0.8333, 0.515], ["C", 0.6667, 1.0, 0.515], ["C", 0.8333, 0.3333, 0.515], ["C", 0.0, 0.6667, 0.515], ["C", 0.0, 0.1667, 0.515], ["Si", 0.1667, 0.5, 0.4748], ["Si", 0.3333, 0.8333, 0.4748], ["Si", 0.1667, 1.0, 0.4748], ["Si", 0.3333, 0.3333, 0.4748], ["Si", 0.5, 0.6667, 0.4748], ["Si", 0.5, 0.1667, 0.4748], ["Si", 0.6667, 0.5, 0.4748], ["Si", 0.8333, 0.8333, 0.4748], ["Si", 0.6667, 1.0, 0.4748], ["Si", 0.8333, 0.3333, 0.4748], ["Si", 0.0, 0.6667, 0.4748], ["Si", 0.0, 0.1667, 0.4748], ["C", 0.1667, 0.6667, 0.4614], ["C", 0.3333, 0.0, 0.4614], ["C", 0.1667, 0.1667, 0.4614], ["C", 0.3333, 0.5, 0.4614], ["C", 0.5, 0.8333, 0.4614], ["C", 0.5, 0.3333, 0.4614], ["C", 0.6667, 0.6667, 0.4614], ["C", 0.8333, 0.0, 0.4614], ["C", 0.6667, 0.1667, 0.4614], ["C", 0.8333, 0.5, 0.4614], ["C", 0.0, 0.8333, 0.4614], ["C", 0.0, 0.3333, 0.4614], ["Si", 0.1667, 0.6667, 0.4214], ["Si", 0.3333, 0.0, 0.4214], ["Si", 0.1667, 0.1667, 0.4214], ["Si", 0.3333, 0.5, 0.4214], ["Si", 0.5, 0.8333, 0.4214], ["Si", 0.5, 0.3333, 0.4214], ["Si", 0.6667, 0.6667, 0.4214], ["Si", 0.8333, 0.0, 0.4214], ["Si", 0.6667, 0.1667, 0.4214], ["Si", 0.8333, 0.5, 0.4214], ["Si", 0.0, 0.8333, 0.4214], ["Si", 0.0, 0.3333, 0.4214], ["C", 1.0, 0.5, 0.4081], ["C", 0.1667, 0.8333, 0.4081], ["C", 0.0, 0.0, 0.4081], ["C", 0.1667, 0.3333, 0.4081], ["C", 0.3333, 0.6667, 0.4081], ["C", 0.3333, 0.1667, 0.4081], ["C", 0.5, 0.5, 0.4081], ["C", 0.6667, 0.8333, 0.4081], ["C", 0.5, 1.0, 0.4081], ["C", 0.6667, 0.3333, 0.4081], ["C", 0.8333, 0.6667, 0.4081], ["C", 0.8333, 0.1667, 0.4081], ["Si", 1.0, 0.5, 0.3679], ["Si", 0.1667, 0.8333, 0.3679], ["Si", 0.0, 0.0, 0.3679], ["Si", 0.1667, 0.3333, 0.3679], ["Si", 0.3333, 0.6667, 0.3679], ["Si", 0.3333, 0.1667, 0.3679], ["Si", 0.5, 0.5, 0.3679], ["Si", 0.6667, 0.8333, 0.3679], ["Si", 0.5, 1.0, 0.3679], ["Si", 0.6667, 0.3333, 0.3679], ["Si", 0.8333, 0.6667, 0.3679], ["Si", 0.8333, 0.1667, 0.3679], ["C", 0.1667, 0.6667, 0.3545], ["C", 0.3333, 0.0, 0.3545], ["C", 0.1667, 0.1667, 0.3545], ["C", 0.3333, 0.5, 0.3545], ["C", 0.5, 0.8333, 0.3545], ["C", 0.5, 0.3333, 0.3545], ["C", 0.6667, 0.6667, 0.3545], ["C", 0.8333, 0.0, 0.3545], ["C", 0.6667, 0.1667, 0.3545], ["C", 0.8333, 0.5, 0.3545], ["C", 0.0, 0.8333, 0.3545], ["C", 0.0, 0.3333, 0.3545], ["H", 0.1667, 0.6667, 0.3318], ["H", 0.3333, 0.0, 0.3318], ["H", 0.1667, 0.1667, 0.3318], ["H", 0.3333, 0.5, 0.3318], ["H", 0.5, 0.8333, 0.3318], ["H", 0.5, 0.3333, 0.3318], ["H", 0.6667, 0.6667, 0.3318], ["H", 0.8333, 0.0, 0.3318], ["H", 0.6667, 0.1667, 0.3318], ["H", 0.8333, 0.5, 0.3318], ["H", 0.0, 0.8333, 0.3318], ["H", 0.0, 0.3333, 0.3318], ["Si", 0.0046, 0.4969, 0.998], ["Si", 0.1586, 0.8235, 0.9983], ["Si", 0.0083, 0.005, 0.0001], ["Si", 0.1747, 0.3351, 0.0007], ["Si", 0.3412, 0.6661, 0.0018], ["Si", 0.3343, 0.1666, 0.0013], ["Si", 0.5006, 0.4939, 0.0013], ["Si", 0.6678, 0.8401, 0.9974], ["Si", 0.4911, 0.0, 0.0003], ["Si", 0.6719, 0.3372, 0.9997], ["Si", 0.8302, 0.6751, 0.0001], ["Si", 0.8281, 0.1643, 0.0008], ["C", 0.1697, 0.6637, 0.0127], ["C", 0.3253, 0.9955, 0.0134], ["C", 0.1704, 0.1686, 0.0143], ["C", 0.3375, 0.4995, 0.0147], ["C", 0.5029, 0.8386, 0.0132], ["C", 0.5035, 0.3308, 0.014], ["C", 0.6626, 0.6689, 0.0129], ["C", 0.8365, 0.0009, 0.0124], ["C", 0.6633, 0.1668, 0.0132], ["C", 0.8378, 0.506, 0.0117], ["C", 0.9996, 0.8346, 0.0133], ["C", 0.0003, 0.3301, 0.0127], ["Si", 0.1669, 0.6661, 0.053], ["Si", 0.3311, 0.9985, 0.0533], ["Si", 0.167, 0.1666, 0.0538], ["Si", 0.334, 0.4998, 0.054], ["Si", 0.5011, 0.8346, 0.0533], ["Si", 0.5008, 0.3326, 0.0538], ["Si", 0.6656, 0.6677, 0.0532], ["Si", 0.8337, 0.9996, 0.053], ["Si", 0.6656, 0.1669, 0.0534], ["Si", 0.8346, 0.5015, 0.0527], ["Si", 0.0002, 0.8337, 0.0533], ["Si", 0.0001, 0.3329, 0.0531], ["C", 0.1667, 0.5, 0.0667], ["C", 0.3333, 0.8333, 0.0667], ["C", 0.1667, 1.0, 0.0667], ["C", 0.3333, 0.3333, 0.0667], ["C", 0.5, 0.6667, 0.0667], ["C", 0.5, 0.1667, 0.0667], ["C", 0.6667, 0.5, 0.0667], ["C", 0.8333, 0.8333, 0.0667], ["C", 0.6667, 1.0, 0.0667], ["C", 0.8333, 0.3333, 0.0667], ["C", 0.0, 0.6667, 0.0667], ["C", 0.0, 0.1667, 0.0667], ["Si", 0.1667, 0.5, 0.1069], ["Si", 0.3333, 0.8333, 0.1069], ["Si", 0.1667, 1.0, 0.1069], ["Si", 0.3333, 0.3333, 0.1069], ["Si", 0.5, 0.6667, 0.1069], ["Si", 0.5, 0.1667, 0.1069], ["Si", 0.6667, 0.5, 0.1069], ["Si", 0.8333, 0.8333, 0.1069], ["Si", 0.6667, 1.0, 0.1069], ["Si", 0.8333, 0.3333, 0.1069], ["Si", 0.0, 0.6667, 0.1069], ["Si", 0.0, 0.1667, 0.1069], ["C", 0.1667, 0.6667, 0.1203], ["C", 0.3333, 0.0, 0.1203], ["C", 0.1667, 0.1667, 0.1203], ["C", 0.3333, 0.5, 0.1203], ["C", 0.5, 0.8333, 0.1203], ["C", 0.5, 0.3333, 0.1203], ["C", 0.6667, 0.6667, 0.1203], ["C", 0.8333, 0.0, 0.1203], ["C", 0.6667, 0.1667, 0.1203], ["C", 0.8333, 0.5, 0.1203], ["C", 0.0, 0.8333, 0.1203], ["C", 0.0, 0.3333, 0.1203], ["Si", 0.1667, 0.6667, 0.1604], ["Si", 0.3333, 0.0, 0.1604], ["Si", 0.1667, 0.1667, 0.1604], ["Si", 0.3333, 0.5, 0.1604], ["Si", 0.5, 0.8333, 0.1604], ["Si", 0.5, 0.3333, 0.1604], ["Si", 0.6667, 0.6667, 0.1604], ["Si", 0.8333, 0.0, 0.1604], ["Si", 0.6667, 0.1667, 0.1604], ["Si", 0.8333, 0.5, 0.1604], ["Si", 0.0, 0.8333, 0.1604], ["Si", 0.0, 0.3333, 0.1604], ["C", 1.0, 0.5, 0.1736], ["C", 0.1667, 0.8333, 0.1736], ["C", 0.0, 0.0, 0.1736], ["C", 0.1667, 0.3333, 0.1736], ["C", 0.3333, 0.6667, 0.1736], ["C", 0.3333, 0.1667, 0.1736], ["C", 0.5, 0.5, 0.1736], ["C", 0.6667, 0.8333, 0.1736], ["C", 0.5, 1.0, 0.1736], ["C", 0.6667, 0.3333, 0.1736], ["C", 0.8333, 0.6667, 0.1736], ["C", 0.8333, 0.1667, 0.1736], ["Si", 1.0, 0.5, 0.2138], ["Si", 0.1667, 0.8333, 0.2138], ["Si", 0.0, 0.0, 0.2138], ["Si", 0.1667, 0.3333, 0.2138], ["Si", 0.3333, 0.6667, 0.2138], ["Si", 0.3333, 0.1667, 0.2138], ["Si", 0.5, 0.5, 0.2138], ["Si", 0.6667, 0.8333, 0.2138], ["Si", 0.5, 1.0, 0.2138], ["Si", 0.6667, 0.3333, 0.2138], ["Si", 0.8333, 0.6667, 0.2138], ["Si", 0.8333, 0.1667, 0.2138], ["C", 0.1667, 0.6667, 0.2272], ["C", 0.3333, 0.0, 0.2272], ["C", 0.1667, 0.1667, 0.2272], ["C", 0.3333, 0.5, 0.2272], ["C", 0.5, 0.8333, 0.2272], ["C", 0.5, 0.3333, 0.2272], ["C", 0.6667, 0.6667, 0.2272], ["C", 0.8333, 0.0, 0.2272], ["C", 0.6667, 0.1667, 0.2272], ["C", 0.8333, 0.5, 0.2272], ["C", 0.0, 0.8333, 0.2272], ["C", 0.0, 0.3333, 0.2272], ["H", 0.1667, 0.6667, 0.2499], ["H", 0.3333, 0.0, 0.2499], ["H", 0.1667, 0.1667, 0.2499], ["H", 0.3333, 0.5, 0.2499], ["H", 0.5, 0.8333, 0.2499], ["H", 0.5, 0.3333, 0.2499], ["H", 0.6667, 0.6667, 0.2499], ["H", 0.8333, 0.0, 0.2499], ["H", 0.6667, 0.1667, 0.2499], ["H", 0.8333, 0.5, 0.2499], ["H", 0.0, 0.8333, 0.2499], ["H", 0.0, 0.3333, 0.2499], ["O", 0.0118, 0.0002, 0.6155], ["O", 0.9054, 0.2879, 0.853], ["N", 0.0094, 0.4842, 0.9617], ["Sm", 0.4915, 0.3609, 0.6436], ["O", 0.0942, 0.0577, 0.7423], ["O", 0.2006, 0.6027, 0.8478], ["Lu", 0.0879, 0.1846, 0.7057], ["O", 0.5805, 0.9779, 0.8532], ["O", 0.5629, 0.2996, 0.85], ["Sm", 0.0132, 0.2888, 0.9413], ["Sm", 0.3168, 0.146, 0.8529], ["Sm", 0.1005, 0.3964, 0.8213], ["O", 0.9794, 0.2656, 0.6762], ["O", 0.3666, 0.6609, 0.9674], ["Sm", 0.3565, 0.8537, 0.8736], ["O", 0.5577, 0.5654, 0.6764], ["O", 0.6839, 0.8236, 0.7892], ["O", 0.8066, 0.1577, 0.966], ["O", 0.5421, 0.6006, 0.8461], ["Lu", 0.5702, 0.6264, 0.7636], ["O", 0.0153, 0.9937, 0.6795], ["O", 0.7001, 0.8663, 0.6164], ["O", 0.7733, 0.3972, 0.8983], ["O", 0.8182, 0.7143, 0.9036], ["N", 0.3547, 0.0156, 0.7347], ["Sm", 0.2212, 0.9884, 0.9368], ["Sm", 0.0109, 0.4761, 0.7037], ["O", 0.8971, 0.9519, 0.8508], ["Lu", 0.1003, 0.7163, 0.8196], ["O", 0.4942, 0.4611, 0.9046], ["O", 0.3403, 0.1881, 0.8042], ["N", 0.0556, 0.5251, 0.7883], ["O", 0.6027, 0.2979, 0.6814], ["O", 0.5019, 0.525, 0.6149], ["Sm", 0.9053, 0.9008, 0.7708], ["N", 0.9167, 0.6258, 0.8476], ["Lu", 0.2259, 0.5666, 0.759], ["Sm", 0.5238, 0.6422, 0.939], ["Lu", 0.2489, 0.028, 0.7733], ["Lu", 0.001, 0.1529, 0.8742], ["N", 0.2109, 0.9066, 0.8466], ["N", 0.1338, 0.7976, 0.9619], ["N", 0.9962, 0.4964, 0.6205], ["O", 0.157, 0.3979, 0.7271], ["O", 0.3398, 0.17, 0.966], ["O", 0.9506, 0.6431, 0.6841], ["Sm", 0.63, 0.0216, 0.9358], ["Sm", 0.8754, 0.5649, 0.9396], ["O", 0.8279, 0.4434, 0.7309], ["O", 0.2981, 0.2701, 0.6886], ["Lu", 0.4481, 0.4143, 0.8142], ["O", 0.4242, 0.7325, 0.906], ["O", 0.504, 0.4715, 0.9666], ["O", 0.8417, 0.0884, 0.9083], ["Lu", 0.4423, 0.2256, 0.7136], ["Sm", 0.8613, 0.5513, 0.7732], ["Lu", 0.1751, 0.0143, 0.6446], ["Sm", 0.67, 0.8409, 0.836], ["O", 0.3541, 0.5087, 0.7873], ["O", 0.6579, 0.3321, 0.6175], ["O", 0.5034, 0.0052, 0.6161], ["Sm", 0.3299, 0.5015, 0.8789], ["N", 0.1571, 0.8353, 0.6195], ["Sm", 0.2097, 0.6521, 0.9366], ["O", 0.8165, 0.6945, 0.9653], ["Sm", 0.5338, 0.7072, 0.6444], ["O", 0.4701, 0.0031, 0.9656], ["O", 0.2912, 0.6105, 0.6771], ["N", 0.2184, 0.3001, 0.8492], ["N", 0.6723, 0.8565, 0.9601], ["O", 0.155, 0.3098, 0.6162], ["Sm", 0.0992, 0.8565, 0.7137], ["O", 0.4415, 0.6823, 0.7345], ["N", 0.0502, 0.8152, 0.7807], ["O", 0.8093, 0.6641, 0.6159], ["Lu", 0.965, 0.6564, 0.6384], ["N", 0.1235, 0.4397, 0.9036], ["Sm", 0.6893, 0.5296, 0.8701], ["Lu", 0.1543, 0.4659, 0.6405], ["O", 0.5083, 0.4374, 0.7313], ["O", 0.1104, 0.7305, 0.9006], ["Lu", 0.6731, 0.2004, 0.8686], ["Lu", 0.3756, 0.5032, 0.7045], ["Sm", 0.871, 0.9046, 0.9329], ["O", 0.034, 0.0186, 0.965], ["O", 0.1967, 0.3404, 0.9668], ["Lu", 0.9984, 0.5059, 0.8768], ["O", 0.1689, 0.6857, 0.7265], ["N", 0.3312, 0.6608, 0.619], ["O", 0.0957, 0.0357, 0.8989], ["O", 0.4667, 0.0815, 0.9009], ["Lu", 0.0067, 0.8308, 0.8723], ["Sm", 0.403, 0.8513, 0.7099], ["Sm", 0.6619, 0.1696, 0.6469], ["O", 0.8244, 0.1724, 0.6162], ["Lu", 0.3386, 0.8422, 0.6408], ["O", 0.2593, 0.914, 0.6774], ["Sm", 0.7256, 0.5488, 0.7045], ["Sm", 0.8902, 0.0502, 0.644], ["N", 0.3381, 0.1685, 0.6198], ["Sm", 0.5088, 0.3057, 0.9353], ["O", 0.5556, 0.9309, 0.6694], ["O", 0.7937, 0.7131, 0.7409], ["O", 0.6851, 0.3517, 0.964], ["O", 0.6406, 0.5107, 0.7902]]}, "definitions": "The barrier for holes is the channel's valence edge less the insulator's, and that for electrons is the insulator's conduction edge less the channel's. By our own rule, the glass's valence edge passes over one filled level for every 20 anions, which in oxides usually puts it 0.2 to 0.7 eV under the highest, and with nitrogen can put it further. Its conduction edge passes over up to as many empty levels that are spread over fewer than ten atoms.", "run_times": ["r²SCAN and HSE06 on the channel's crystal in our DFT code (8 atoms): 8 s on 16 vCPUs (Intel Xeon).", "melt, quench and vibrations of the glass with PET-MAD, 6 runs (99 atoms): 1,732 to 2,058 s each on 4 vCPUs (AMD EPYC).", "r²SCAN relaxation of the glass in our DFT code, 6 runs (99 atoms): 402 to 1,537 s each on 16 vCPUs (Intel Xeon).", "levels of the glass in our DFT code, once with HSE06 and twice with dielectric-dependent PBE0, 6 runs (99 atoms): 718 to 1,061 s each on 16 vCPUs (Intel Xeon).", "melt and quench of the insulator on the channel with PET-MAD, 10 runs (273 atoms): 756 to 3,607 s each on 16 vCPUs (AMD EPYC, Intel Xeon).", "r²SCAN relaxation of the stack in our DFT code, 10 runs (369 atoms): 290 to 799 s each on 16 vCPUs (Intel Xeon)."]}